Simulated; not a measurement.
{"formula": "SrAlB3O7", "space_group": "Cmme", "property": "surface energy and band edges", "of": {"face": "(0 1 0)", "terminations": ["SrO, with B at 1.36 Å beneath it as cut", "B, with O at 0.08 Å beneath it as cut"]}, "method": {"name": "r²SCAN on a slab, with HSE06 for the band edges that are marked so", "program": "dft", "known_error": "In our tests on ten faces, ionisation energies were on average 0.4 eV off in HSE06 and 0.8 in r²SCAN, and up to 1.1 and 1.7 too low (MgO), and seven faces' affinities 0.3 and 0.4 eV off on average, and up to 0.9 and 1.2; the surface energy is untested."}, "notes": ["The band edges are the crystal's own, and leave out the face's states in the gap, which either side may hold.", "The cut breaks 22.4 Sr–O (2.64 to 2.67 Å) and 5.6 B–O (1.45 Å) bonds per nm², for the two new faces together.", "The slab's two sides differ, so its energy and stress are their means, and any pair of numbers is in the order of the terminations.", "The slab is bare and stoichiometric. A learned potential (PET-OMat) chose its cut and starting positions, from which r²SCAN relaxed it, with its middle held. A reconstruction may have been missed.", "The remaining notes are on the crystal's structure and ground state.", "The gap in r²SCAN is typically 20 to 30% too narrow, by our tests."], "caution": "Some of these results are doubtful; see the notes after them.", "values": {"mean_surface_energy_J_per_m2": 1.29, "ionisation_energy_eV": [4.76, 8.56], "electron_affinity_eV": [-1.45, 2.36], "ionisation_energy_hse06_eV": [5.51, 9.4], "electron_affinity_hse06_eV": [-1.92, 1.96], "filled_surface_states_above_valence_top_eV": 0.5, "mean_tensile_surface_stress_averaged_over_directions_N_per_m": 0.7, "outer_atoms_move_out_from_slab_middle_A": [{"Sr": -0.18, "O": 0.06}, {"B": -0.36}]}, "structure": {"cell": {"a": 8.089, "b": 11.849, "c": 4.41}, "sites": [["Sr", "4e", 0.25, 0.25, 0], ["Al", "4c", 0, 0, 0], ["B", "4b", 0.25, 0, 0.5], ["B", "8m", 0, 0.1353, 0.4629], ["O", "4g", 0, 0.25, 0.3462], ["O", "8m", 0, 0.1282, 0.7779], ["O", "16o", 0.145, 0.072, 0.304]], "relaxed_in": "r²SCAN", "starting_structure": "a guess, made by putting other elements into another crystal's structure, and relaxing or resizing it with learned potentials", "slab": {"atoms": 72, "thickness_A": 17.8, "surface_cell": {"a": 4.41, "b": 8.09, "gamma": 90.0}}}, "ground_state": {"method": "r²SCAN", "program": "dft", "energy_above_hull_meV_per_atom": 0, "magnetic_order": "none"}, "notes_on_the_results": {"notes": ["The slab's lowest empty level lies 1.9 eV below the crystal's conduction band. It isn't counted as a state of the face, since it is bound by under 0.7 eV, if at all, and so probably spreads into the vacuum.", "The gap is wider than any in our tests, so the band edges may be off by more than in those."]}, "run_times": {"this_property": ["The learned potential PET-OMat, first guess at the structure, which DFT may not use (24 atoms): 12 s on 4 vCPUs (AMD EPYC).", "The learned potential PET-OMat, screening and relaxations of candidate slabs, 3 runs (at most 128 atoms): from 3.2 min (1 face) to 25 min (13 faces) on 16 vCPUs (AMD EPYC), summing to 34 min.", "r²SCAN relaxation in a fixed cell, 6 runs (cell with vacuum): from 19 s (48 atoms, 8 k-points, 6 steps) to 99 s (144 atoms, 6 k-points, 7 steps) on 16 vCPUs (Intel Xeon), summing to 5.4 min.", "r²SCAN single point, 8 runs (cell with vacuum): from 17 s (72 atoms, 15 k-points) to 92 s (144 atoms, 9 k-points) on 16 vCPUs (Intel Xeon), summing to 5.6 min.", "r²SCAN single point, 5 runs: from 12 s (24 atoms, 75 k-points) to 59 s (48 atoms, 15 k-points, cell with vacuum) on 4 vCPUs (Intel Xeon), summing to 2.7 min.", "r²SCAN single point with band energies, 3 runs (cell with vacuum): from 84 s (72 atoms, 15 k-points, bands at 26 k-points) to 3.2 min (144 atoms, 9 k-points, bands at 16 k-points) on 16 vCPUs (Intel Xeon), summing to 7.4 min.", "r²SCAN single point with band energies (24 atoms, 45 k-points, bands at 1 k-point): 13 s on 4 vCPUs (Intel Xeon).", "HSE06 single point with band energies (24 atoms, 45 k-points, bands at 2 k-points): 9 s on 16 vCPUs (Intel Xeon).", "HSE06 single point, 3 runs (cell with vacuum): from 59 s (48 atoms, 6 k-points) to 3.5 min (96 atoms, 4 k-points) on 16 vCPUs (Intel Xeon), summing to 6.3 min.", "Together these used 16 vCPU-hours.", "These runs were for 3 cuts of its faces together."]}}